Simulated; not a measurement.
{"formula": "C10H18MnN2O8", "space_group": "P2_1/c", "property": "magnetic ground state among collinear orders", "method": {"name": "r²SCAN+rVV10", "program": "dft", "known_error": "On insulators without a U in our tests, it told rightly whether a magnet has a net moment or is an antiferromagnet in 124 of 135, missed measured ordered moments by 0.4 μB on average, and gave an order to 9 of 22 that really have none. Its competing phases and elements may have used any of our builds. Put on one zero, their energies agreed within 0.13 meV per atom in nine of ten, but about one magnetic run in fifty ended in another state."}, "notes": ["The moments are spins alone, and a site's is that within a sphere whose radius is about 0.4 of its atom's shortest bond.", "Without a U, the gap in r²SCAN+rVV10 of a compound with moments on an open d shell can be several times too narrow."], "caution": "Some of these results are doubtful; see the notes after them.", "structure": {"cell": {"a": 8.387, "b": 11.926, "c": 8.032, "beta": 115.36}, "sites": [["N", "4e", 0.4284, 0.2171, 0.0145], ["H", "4e", 0.1281, 0.663, 0.7503], ["H", "4e", 0.1207, 0.7136, 0.5635], ["H", "4e", 0.165, 0.2434, 0.9316], ["H", "4e", 0.3302, 0.125, 0.4063], ["H", "4e", 0.3097, 0.6834, 0.3063], ["H", "4e", 0.3781, 0.626, 0.5292], ["H", "4e", 0.4529, 0.5647, 0.3737], ["H", "4e", 0.4724, 0.665, 0.1086], ["H", "4e", 0.5376, 0.124, 0.6072], ["Mn", "2a", 0, 0, 0], ["C", "4e", 0.0102, 0.0351, 0.3864], ["C", "4e", 0.038, 0.5772, 0.9696], ["C", "4e", 0.2693, 0.1798, -0.0142], ["C", "4e", 0.4191, 0.6431, 0.4197], ["C", "4e", 0.4568, 0.1669, 0.4781], ["O", "4e", 0.0236, 0.0792, 0.2517], ["O", "4e", 0.0844, 0.6704, 0.9331], ["O", "4e", 0.1493, 0.6454, 0.6408], ["O", "4e", 0.2389, 0.0815, 0.0158]], "relaxed_in": "r²SCAN+rVV10", "starting_structure": "a measured one from the Crystallography Open Database"}, "values": {"magnetic_order": "antiferromagnetic", "kind_of_order_is_decided_in_this_method": true, "net_moment_μB_per_formula_unit": 0.0, "site_moments_μB": {"Mn": [4.24, -4.24]}, "list_of_orders": [{"order": "the ground state's order (spins opposed in half of the Mn–Mn pairs at 7.19 Å and all at 8.39 Å)", "energy_meV_per_magnetic_atom": -1.0}, {"order": "spins opposed in half of the Mn–Mn pairs at 7.19 Å and none at 8.39 Å", "energy_meV_per_magnetic_atom": -1.0}, {"order": "spins opposed in all of the Mn–Mn pairs at 7.19 Å and none at 8.39 Å", "energy_meV_per_magnetic_atom": 0.0}, {"order": "spins opposed in all of the Mn–Mn pairs at 7.19 Å and all at 8.39 Å", "energy_meV_per_magnetic_atom": 0.0}, {"order": "parallel spins", "energy_meV_per_magnetic_atom": 0}]}, "ground_state": {"method": "r²SCAN+rVV10", "program": "dft", "energy_above_hull_meV_per_atom": 182}, "notes_on_the_results": {"notes": ["By their coarse meshes of k-points, the list's energies can be several meV off.", "The crystal's relaxation moved far from the starting structure.", "Spins are opposed in half of the Mn–Mn pairs at 7.19 Å and in all at 8.03 Å. The spins form (1 0 −1) layers 3.5 Å apart, two up and two down. With its spins parallel, the net moment is 5.00 μB per formula unit, which counts the spin outside the spheres too. The spins lie 7.2 Å or more apart and hardly couple, so they would be paramagnetic at all but the lowest temperatures.", "This is the lowest state found from six collinear starts. The list's distances and energies, per Mn, are from rougher runs with fewer k-points, on the structure relaxed from parallel spins. With the full k-points, and relaxed only where that promised a gain, this state lies 1.0 meV per Mn below parallel spins. Relaxing this order promised next to no gain, so its structure is the one to which the parallel start relaxed. The list leaves out further states, from 0.0 up."]}}